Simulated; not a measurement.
{"formula": "YCoBC", "space_group": "P4/nmm", "property": "altermagnetism and spin splitting", "method": {"name": "r²SCAN", "program": "dft", "known_error": "Its classing of a given order agreed with a second analysis for all 137 antiferromagnets in our tests, so it is as sure as the calculated order and structure."}, "notes": ["The remaining notes are on the crystal's structure and ground state.", "r²SCAN puts the magnetic metals Cr, Fe and Co too low in energy beside many of their compounds, so one that has been made can seem unstable, most of all where that element is among its competing phases.", "r²SCAN can give a metal moments that are too large, or that the real one lacks, and can choose the wrong order."], "values": {"is_altermagnet": false, "largest_spin_moment_within_a_sphere_μB": 1.27}, "structure": {"origin_choice": 2, "cell": {"a": 3.532, "c": 7.772}, "sites": [["Y", "2c", 0.25, 0.25, 0.337], ["Co", "2a", 0.75, 0.25, 0], ["B", "2c", 0.25, 0.25, 0.8443], ["C", "2c", 0.25, 0.25, 0.6525]], "relaxed_in": "r²SCAN", "starting_structure": "a calculated one from the Alexandria database"}, "ground_state": {"method": "r²SCAN", "program": "dft", "energy_above_hull_meV_per_atom": 61, "magnetic_order": "antiferromagnetic"}, "notes_on_the_results": {"notes": ["In the calculated order, spins are parallel out to 7.49 Å, and opposed in all of the Co–Co pairs at 7.77 Å and in none at 7.90 Å. The real crystal's pattern can be another.", "It isn't an altermagnet, since a translation takes one spin's atoms to the other's, which makes the two spins' bands the same at every k-point. None of the orders that were searched is one."]}}